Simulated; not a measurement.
{"formula": "AgZnRuF6", "space_group": "P-31c", "property": "effective masses", "method": {"name": "r²SCAN without spin–orbit coupling or phonons, as the bare bands' conductivity masses, averaged over each edge's carriers at 300 K", "program": "The DFT code and BoltzTraP2 26.3.1"}, "notes": ["A carrier's mass is the harmonic mean over directions.", "The distance to the next band is the least at one k-point, among the states within 0.1 eV of the edge.", "Spin–orbit coupling splits a degenerate valence top, and can make the holes' density-of-states mass lighter.", "The moments are held in their order, which a real crystal may have lost at 300 K. Another order, even of nearly the same energy, can halve or double a heavy mass.", "Values are capped at 50 mₑ. A heavier mass is only rough, and the interpolation's noise can make it far too light.", "The remaining notes are on the crystal's structure and ground state.", "r²SCAN can choose the wrong magnetic order, or give one to a crystal that really has none."], "caution": "Some of these results are doubtful; see the notes after them.", "structure": {"cell": {"a": 5.374, "c": 10.236}, "sites": [["Ag", "2b", 0, 0, 0], ["Zn", "2c", "1/3", "2/3", 0.25], ["Ru", "2d", "2/3", "1/3", 0.25], ["F", "12i", 0.0048, 0.3593, 0.6473]], "relaxed_in": "r²SCAN", "starting_structure": "a calculated one from the Alexandria database"}, "values": {"electron_mass_mₑ": 12, "electron_masses_by_direction_mₑ": {"in the ab plane": 7.8, "along c": "over 50"}, "electron_density_of_states_mass_mₑ": 8.6, "effective_density_of_conduction_states_at_300_K_per_cm3": 6.3e+20, "conduction_bottom_at": "A", "distance_to_the_next_conduction_band_of_its_spin_eV": 1.25, "hole_mass_mₑ": 22, "hole_masses_by_direction_mₑ": {"in the ab plane": 15, "along c": "over 50"}, "hole_density_of_states_mass_mₑ": 22, "effective_density_of_valence_states_at_300_K_per_cm3": 2.6e+21, "valence_top_at": "Γ", "distance_to_the_next_valence_band_of_its_spin_eV": 0.0}, "ground_state": {"method": "r²SCAN", "program": "dft", "energy_above_hull_meV_per_atom": 54, "magnetic_order": "antiferromagnetic", "kind_of_order_is_decided_in_this_method": false}, "notes_on_the_results": {"notes": ["The conduction band comes within 0.02 eV of its bottom at Γ too.", "Electrons, whose edge lies at A: 7.77 mₑ in the ab plane and over 100000 along c, with a harmonic mean of 11.6. Their band comes within 0.02 eV of that edge at Γ, where the gap counts as direct. Their density-of-states mass, with all bands and valleys, is 8.55 mₑ. At the edge's own wavevector, the next band of its spin lies 1.78 eV higher. Among the states within 0.1 eV of the edge, that vertical distance falls to about 1.25 eV.", "Holes, whose edge lies at Γ: 15.3 mₑ in the ab plane and 150 along c, with a harmonic mean of 21.8. Their density-of-states mass, with all bands and valleys, is 21.8 mₑ. Two bands of one spin meet at the edge, to within 5 meV.", "The gap of these bands, 0.81 eV, is well under HSE06's, 2.67, so their edges may be other states than the real ones, or have other shapes.", "The remaining notes are on the crystal's structure and ground state.", "The magnetic order is undecided, since the states that were compared may fill their orbitals differently.", "Without a U, the gap in r²SCAN of a compound with moments on an open d shell can be several times too narrow.", "The ground state leaves out spin–orbit coupling, which is strong on Ru, and can change or remove the moments, and with them the order and any gap."], "on_the_method": {"known_error": "We have no test on magnets or on bands as narrow as its electrons' and holes', whose masses depend strongly on the functional, and whose real carriers often hop as small polarons."}}, "run_times": {"this_property": ["r²SCAN single point with band energies, 4 runs (18 atoms, 168 k-points, spin-polarised): from 64 s (bands at 60 k-points) to 2.1 min (bands at 320 k-points) on 16 vCPUs (AMD EPYC), summing to 6.8 min.", "BoltzTraP2, band interpolation and Boltzmann transport (18 atoms, 10 bands, 286 irreducible k-points): 7 s on 4 vCPUs (AMD EPYC).", "Together these used 1.8 vCPU-hours."]}}